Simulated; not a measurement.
{"formula": "Sr4Bi2O", "space_group": "I4mm", "property": "vacancy", "of": {"defect": "O vacancy", "charge": 0}, "method": {"name": "r²SCAN+rVV10 supercell, relaxed in a fixed cell", "program": "dft", "known_error": "In 25 pure metals the vacancy's energy was 0.3 eV from the measured one on average and up to 1.1 eV off, and O's in twelve oxides 0.8 eV and up to 1.9; no alloy or metallic compound was checked, and of magnetic compounds only two oxides, whose O vacancies were 0.3 and 0.9 eV too high."}, "notes": ["It is in a supercell of 63 atoms that repeats every 13.7 Å.", "In the compound the chemical potential of O is at most its element's, and wherever it is lower, the vacancy costs less by as much.", "Only the neutral defect was calculated, though in a crystal with a gap a charged one may cost less.", "The values leave out spin–orbit coupling.", "The remaining notes are on the crystal's structure and ground state.", "Without spin–orbit coupling, the gap in r²SCAN+rVV10 of a compound of Pb, Bi or Po can be far wider than the real one, as it is in PbTe and Bi₂Te₃.", "With spin–orbit coupling a gap in r²SCAN+rVV10 is usually too narrow, so it needn't be nearer the real one than the gap without."], "values": {"formation_energy_with_its_atom_put_in_its_element_eV": 6.49, "the_same_with_no_atom_moved_eV": 6.73, "element_as": "O₂ molecules", "change_of_net_moment_muB": 0.0}, "structure": {"cell": {"a": 4.995, "c": 17.521}, "sites": [["Sr", "2a", 0, 0, 0], ["Sr", "2a", 0, 0, 0.3353], ["Sr", "4b", 0, 0.5, 0.1631], ["Bi", "2a", 0, 0, 0.5253], ["Bi", "2a", 0, 0, 0.8028], ["O", "2a", 0, 0, 0.1549]], "relaxed_in": "r²SCAN+rVV10", "starting_structure": "a calculated one from the Materials Project"}, "ground_state": {"method": "r²SCAN+rVV10", "program": "dft", "energy_above_hull_meV_per_atom": 0, "magnetic_order": "none"}, "notes_on_the_results": {"notes": ["Relaxing moves the nearest atoms: 5 Sr by 0.07 to 0.21 Å outwards.", "The crystal's gap in r²SCAN+rVV10 is 1.23 eV, and the vacancy leaves 2.0 electrons in it, about 0.7 eV above the valence band.", "A learned potential (PET-OMat) gave DFT its first guess, and found no other low minimum by pushing the atoms around this vacancy."]}, "run_times": {"this_property": ["The learned potential PET-OMat, relaxations of a supercell with a vacancy (62 atoms, 1 defect position): 28 s on 16 vCPUs (AMD EPYC).", "r²SCAN+rVV10 relaxation in a fixed cell, 3 runs (4 k-points, 4 steps): from 34 s (62 atoms) to 90 s (62 atoms, spin-polarised) on 16 vCPUs (Intel Xeon), summing to 2.8 min.", "r²SCAN+rVV10 single point, 4 runs (62 atoms, spin-polarised): from 62 s (2×2×2 k-mesh) to 1.7 min (4 k-points) on 16 vCPUs (Intel Xeon), summing to 5.6 min.", "r²SCAN+rVV10 single point, 2 runs (7 atoms): 9 s (36 k-points) and 11 s (72 k-points) on 4 vCPUs (Intel Xeon).", "Together these used 2.4 vCPU-hours.", "Its runs, timed or not, include those on the perfect crystal, but not any shared ones behind its element's energy."]}}